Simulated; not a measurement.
{"formula": "Cs2InTiI6", "space_group": "C2/m", "property": "Bader charges", "method": {"name": "r²SCAN+U+rVV10 (U = 1.4 eV on Ti), with Bader's analysis of the density", "program": "our DFT code", "known_error": "In our tests on over 100 crystals, our DFT code's and VASP's mean charges of an element differed by 0.01 e in the median, and by about 0.3 e at most, in perchlorates, where our DFT code's match a calculation with all the electrons."}, "notes": ["A Bader charge is not an oxidation state: in a salt it's usually smaller, and in an alloy it also counts how the atoms share the space.", "Our own script averages the atoms' charges, and gives any maximum of the density on a bond between two like atoms of a non-metal or metalloid to those atoms.", "The values leave out spin–orbit coupling.", "The remaining notes are on the crystal's structure and ground state.", "The crystal's structure is within 0.1 Å of space group I4/m.", "In our tests on five chlorides and bromides, the gap in r²SCAN with a U was up to 1.5 eV too narrow.", "r²SCAN+U+rVV10 can choose the wrong magnetic order, or give one to a crystal that really has none.", "A U can give moments to a compound with one d electron that really has none, as it does the metal SrVO₃, and VO₂, whose ions really pair.", "With a U, an order of the d orbitals can distort a crystal far more than it really does."], "structure": {"cell": {"a": 11.883, "b": 12.339, "c": 8.4, "beta": 134.82}, "sites": [["Cs", "4g", 0, 0.2501, 0], ["In", "2c", 0, 0, 0.5], ["Ti", "2d", 0, 0.5, 0.5], ["I", "4h", 0, 0.2671, 0.5], ["I", "4i", 0.219, 0, 0.4014], ["I", "4i", 0.3162, 0, 0.0356]], "relaxed_in": "r²SCAN+U+rVV10 (U = 1.4 eV on Ti)", "starting_structure": "a calculated one from the Open Quantum Materials Database"}, "values": {"mean_charges_e": {"Cs": 0.85, "In": 0.68, "Ti": 1.63, "I": -0.67}, "mean_basin_volumes_Å3": {"Cs": 43.0, "In": 27.7, "Ti": 11.8, "I": 51.6}}, "ground_state": {"method": "r²SCAN+U+rVV10", "program": "our DFT code", "energy_above_hull_meV_per_atom": 38, "magnetic_order": "antiferromagnetic"}, "notes_on_the_results": {"notes": ["The remaining notes are on the crystal's structure and ground state.", "The crystal's relaxation began in space group Fm-3m with 10 atoms in the primitive cell, and didn't keep that symmetry."]}, "run_times": {"this_property": ["Our DFT code, r²SCAN+U+rVV10 single point with Bader charges (20 atoms, 60 k-points, spin-polarised): 65 s on 16 vCPUs (AMD EPYC)."]}}